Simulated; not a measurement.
{"formula": "MgAgIn2", "space_group": "I4/mmm", "property": "plasma frequency and Fermi velocity", "method": {"name": "r²SCAN", "program": "The DFT code and BoltzTraP2 26.3.1", "known_error": "In our tests on 28 metals, its plasma frequencies missed the measured ones by 13% in the median and were mostly too high, most of all in the magnets Fe and FeSn, at 1.7 and 2.6 times the measured."}, "notes": ["BoltzTraP2 interpolated the bands from 5061 irreducible k-points. The sums over the Fermi surface are at 300 K, without spin–orbit coupling. The plasma frequency is Drude's, unscreened. All electrons are taken to have one mean free path λ, which isn't calculated. Correlations that make electrons heavier are left out."], "values": {"plasma_frequency_eV": 7.47, "rms_fermi_velocity_1e5_m_per_s": 11.6, "resistivity_times_mean_free_path_1e-16_ohm_m2": 11.0, "lowest_plasma_frequency_eV": 6.61, "highest_plasma_frequency_eV": 7.86, "resistivity_times_mean_free_path_along_best_axis_1e-16_ohm_m2": 10.2, "resistivity_times_mean_free_path_along_worst_axis_1e-16_ohm_m2": 12.8}, "structure": {"cell": {"a": 4.433, "c": 17.566}, "sites": [["Mg", "4e", 0, 0, 0.139], ["Ag", "4d", 0, 0.5, 0.25], ["In", "4c", 0, 0.5, 0], ["In", "4e", 0, 0, 0.3593]], "relaxed_in": "r²SCAN", "starting_structure": "a calculated one from the Alexandria database"}, "ground_state": {"method": "r²SCAN", "program": "dft", "energy_above_hull_meV_per_atom": 24, "magnetic_order": "none"}, "notes_on_the_results": {"notes": ["The plasma frequency is 7.86 eV in the ab plane and 6.61 along c, with a root mean square of 7.47. On their own k-mesh, these sums have 0.34 states per eV and atom at the Fermi level.", "The resistivity times λ is 10.2 × 10⁻¹⁶ Ω m² in the ab plane and 12.8 along c, with a harmonic mean of 11.0."]}, "run_times": {"this_property": ["r²SCAN single point with band energies, 2 runs (8 atoms, 243 k-points): 14 s (bands at 60 k-points) and 16 s (bands at 108 k-points) on 4 vCPUs (AMD EPYC).", "r²SCAN single point with band energies, 11 runs (8 atoms, 243 k-points): from 9 s (bands at 264 k-points) to 30 s (bands at 1,687 k-points) on 16 vCPUs (AMD EPYC), summing to 3.0 min.", "BoltzTraP2, band interpolation and Boltzmann transport, 5 runs (8 atoms, 6 bands): from 9 s (60 irreducible k-points) to 34 s (1,826 irreducible k-points) on 4 vCPUs (AMD EPYC), summing to 81 s.", "BoltzTraP2, band interpolation and Boltzmann transport (8 atoms, 6 bands, 5,061 irreducible k-points): 3.1 min on 32 vCPUs (AMD EPYC).", "Together these used 2.6 vCPU-hours."]}}